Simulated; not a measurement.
{"formula": "Sr2Ta2O7", "space_group": "Cmc2_1", "property": "electric field gradients and quadrupole couplings", "method": {"name": "r²SCAN", "program": "dft", "known_error": "In our tests on 74 crystals, 83 quadrupole couplings of various elements lay typically 10% from the measured ones, and within 25% four times in five, though small ones can be far off."}, "notes": ["The gradients are for atoms at rest. Vzz is the tensor's principal value of largest size. A coupling is the size of eQVzz/h, for the isotope's tabulated quadrupole moment Q (Stone, IAEA, INDC(NDS)-0833, 2021). A site's number counts its element's sites in the structure's order.", "Spin–orbit coupling is left out, which can move the gradients at and beside Ta. In our tests it moved some heavy elements' by next to nothing, and Bi's in Bi₂Se₃ by over half.", "The remaining notes are on the crystal's structure and ground state.", "In a wide-gap oxide of Ti, V, Nb, Ta, Mo or W, the gap in r²SCAN is typically 0 to 15% below the measured edge of absorption, by our tests."], "caution": "Some of these results are doubtful; see the notes after them.", "structure": {"cell": {"a": 3.959, "b": 27.291, "c": 5.7}, "sites": [["Sr", "4a", 0, 0.0533, 0], ["Sr", "4a", 0, 0.2133, 0.4835], ["Ta", "4a", 0, 0.3402, 0.4918], ["Ta", "4a", 0, 0.4449, 0.9975], ["O", "4a", 0, 0.0471, 0.501], ["O", "4a", 0, 0.1494, 0.9979], ["O", "4a", 0, 0.292, 0.7231], ["O", "4a", 0, 0.2954, 0.2468], ["O", "4a", 0, 0.3985, 0.7515], ["O", "4a", 0, 0.403, 0.267], ["O", "4a", 0, 0.4978, 0.7411]], "relaxed_in": "r²SCAN", "starting_structure": "a calculated one from the Materials Project"}, "values": {"sites": {"Sr1": {"Vzz_1e21_V_per_m2": 3.29, "asymmetry": 0.76, "isotope": "87Sr", "quadrupole_coupling_size_MHz": 24.3, "highest_NQR_line_MHz": 3.85}, "Sr2": {"Vzz_1e21_V_per_m2": 11.0, "asymmetry": 0.6, "isotope": "87Sr", "quadrupole_coupling_size_MHz": 81.2, "highest_NQR_line_MHz": 13.1}, "Ta1": {"Vzz_1e21_V_per_m2": -4.56, "asymmetry": 0.1, "isotope": "181Ta", "quadrupole_coupling_size_MHz": 350, "highest_NQR_line_MHz": 74.9}, "Ta2": {"Vzz_1e21_V_per_m2": -15.5, "asymmetry": 0.0, "isotope": "181Ta", "quadrupole_coupling_size_MHz": 1188, "highest_NQR_line_MHz": 255}, "O1": {"Vzz_1e21_V_per_m2": 2.53, "asymmetry": 0.42, "Vzz_axis": "along a (towards a neighbouring Ta)", "isotope": "17O", "quadrupole_coupling_size_MHz": 1.57, "highest_NQR_line_MHz": 0.455}, "O2": {"Vzz_1e21_V_per_m2": 3.13, "asymmetry": 0.17, "Vzz_axis": "along a (towards a neighbouring Ta)", "isotope": "17O", "quadrupole_coupling_size_MHz": 1.94, "highest_NQR_line_MHz": 0.579}, "O3": {"Vzz_1e21_V_per_m2": -1.46, "asymmetry": 0.39, "Vzz_axis": "at 28° to its shortest bond (to Ta)", "isotope": "17O", "quadrupole_coupling_size_MHz": 0.906, "highest_NQR_line_MHz": 0.265}, "O4": {"Vzz_1e21_V_per_m2": -1.59, "asymmetry": 0.27, "Vzz_axis": "at 19° to its shortest bond (to Ta)", "isotope": "17O", "quadrupole_coupling_size_MHz": 0.981, "highest_NQR_line_MHz": 0.29}, "O5": {"Vzz_1e21_V_per_m2": -1.01, "asymmetry": 0.56, "Vzz_axis": "at 83° to its shortest bond (to Ta)", "isotope": "17O", "quadrupole_coupling_size_MHz": 0.627, "highest_NQR_line_MHz": 0.178}, "O6": {"Vzz_1e21_V_per_m2": 1.4, "asymmetry": 0.96, "Vzz_axis": "towards a neighbouring Ta", "isotope": "17O", "quadrupole_coupling_size_MHz": 0.864, "highest_NQR_line_MHz": 0.23}, "O7": {"Vzz_1e21_V_per_m2": 2.61, "asymmetry": 0.3, "Vzz_axis": "at 12° to its shortest bond (to Ta)", "isotope": "17O", "quadrupole_coupling_size_MHz": 1.62, "highest_NQR_line_MHz": 0.477}}}, "ground_state": {"method": "r²SCAN", "program": "dft", "energy_above_hull_meV_per_atom": 0, "magnetic_order": "none"}, "notes_on_the_results": {"notes": ["By Löwdin's projections, O1's p orbital along the axis of Vzz holds 1.61 electrons, and the two across it 1.69 each on average; O2's p orbital along the axis of Vzz holds 1.60 electrons, and the two across it 1.69 each on average; O7's p orbital along the axis of Vzz holds 1.63 electrons, and the two across it 1.70 each on average. These counts move charge from anions to cations, so they compare only between sites with like neighbours, and to about 0.03 electron. So small an imbalance says little about the gradient.", "Where the asymmetry is near 1, Vzz's sign and axis say little."]}, "run_times": {"this_property": ["r²SCAN single point with electric field gradients (22 atoms, 160 k-points): 13 s on 16 vCPUs (AMD EPYC).", "r²SCAN single point (22 atoms, 160 k-points): 21 s on 16 vCPUs (Intel Xeon).", "Together these used 9.1 vCPU-minutes."]}}